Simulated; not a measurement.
{"kind": "the pinning of a ferroelectric domain wall by a point defect", "material": "LiNbO₃", "phase": "the lithium niobate structure (R3c, on hexagonal axes), whose non-polar parent is R-3c", "condition": "on its own relaxed lattice", "wall": "180° wall on (11-20), the Y wall", "defect": "F in place of O, with a charge of +1", "site": "at (0.25, 0.625, 0.875) of the non-polar parent's rhombohedral cell", "method": "Plane-wave PAW DFT at 0 K, with no applied field and no zero-point energy, in our DFT code, whose builds are named with the runs below. The main method is r²SCAN+rVV10, on whose forces the structures were relaxed. The periodic cell has 220 sites and two walls, and is 28 Å long. Its vectors are held at the clean cell's, midway through a step. The defect repeats every 8.9 Å along the wall, one to 82 Å², and every energy is for that area. A uniform background balances its charge, with no correction. Its images make a charged sheet, whose field can attract a wall that is more polarisable than a domain. One wall was put at 4 places, 2.6 Å apart. At each, the defect began on its own site, wherever the switching had carried that, and its diffusion wasn't searched. Deep in a domain the defect lies 8.0 Å or more from either wall. Each time DFT relaxed it, the learned potential PET-MAD then relaxed 11 shaken copies, and DFT tried the lowest other forms that it found, and those from the wall's other places, if any. A wall's stated distance leaves out any slide or lean of under a fifth of a step. At its lowest place, the host's moves and any empty site count from a clean cell whose wall lies only about there, which can shift them by 0.1 Å or more. A climbing elastic band joins each place to the next. It began on the clean wall's path, and on another too where PET-MAD found a lower one from other orders of the moving rows. The values in r²SCAN, PBEsol, LDA and HSE06 are single points on the main method's structures, stretched to each one's own lattice, which tend to agree better than separate relaxations would. A step has separate humps for Li's and Nb's crossings, and the LDA's higher one can differ from the main method's, so no barrier is given in the LDA, and its energies at the bands' tops may lie under its own tops. Our DFT code's energies are on a shifted 2×2×1 k-mesh, at a cutoff of 540 eV (510 in HSE06). Its search for lower electronic states was on for each of those points, which were closed shells, without spin.", "numerical_checks": "For 55 cases in AlN, GaN and ZnO, a cell of 1.5 or 2 times the area, with longer columns, changed 54 bindings by 0.012 eV on average (7% of their mean size, and 0.15 eV at most, though some under 0.04 eV rose by half or more), and one by 0.22 eV, or 46% (GaN's N vacancy with a charge of +3, which took another form in the wider cell). But the barrier through the defect, less the clean wall's, fell in 46 of the 47 that have one, on average by about 100% of its mean size, and in nine enough to change its sign. For three defects in PbTiO₃, at 2.25 times the area, those two changes were 27% and 87%. For six at HfO₂'s Pbca wall, at twice the area, they were 7% and 104%, and for a charged vacancy the second changed sign. At another of HfO₂'s (010) walls three bindings fell by 8 to 38%, most for a charged vacancy that had held the wall partway through a step. So barriers, and such bindings, hold only for the cell that is named. Other walls of fluorites, and the niobates, hadn't been compared so. In 16 cases VASP's bindings on the same structures differed by 4% on average. Three times as many shaken copies changed none of 15 defects in AlN, HfO₂ and PbTiO₃ by over 1 meV, but shakes can miss a lower form altogether. Only fluorites can have had such starts, and the method says if they did. ", "series": ["The 180° wall on (11-20), the Y wall, in LiNbO₃, on its own relaxed lattice, with a defect at (0.25, 0.625, 0.875) of the non-polar parent's rhombohedral cell, in a supercell of 220 sites, changing the defect"], "lab_check": "No measured barrier or binding energy was found, nor any directly measured wall energy, so those are unchecked. The main method met all three marks on walls' structure, which were set beforehand. Across LiNbO₃'s Y wall Nb's shift changes by 55.5 pm, against an imaged 55 (1% more), and goes from −90% to +90% in 4.8 Å, against 2.6 to 5.2 (arXiv:1807.06525). The Y wall is 11% lower than the X wall, and is the one that real domains favour (as quoted in arXiv:1611.02059).", "frame": "The wall lies in the xy plane, with the domain A above it and B below, and a step moves it upwards, so that B grows. From the non-polar parent, A's cations are shifted against its anions towards +x, and B's towards −x, and at a 90° wall both towards +z as well. A row is a line of atoms along x.", "meanings": "The binding energy is how far the lowest of the wall's places lies below the defect deep in the domain that it prefers. It's about zero or negative for a defect that repels the wall. The highest climb is the largest rise from any place to a later one as the wall passes, where steps beyond those calculated are taken to have the clean barrier.", "binding_energy_eV": {"r²SCAN+rVV10": -0.024, "r²SCAN": -0.023, "PBEsol": -0.021, "LDA": -0.018, "HSE06": -0.02}, "energy_deep_in_B_less_that_deep_in_A_eV": {"r²SCAN+rVV10": 0.019, "r²SCAN": 0.018, "PBEsol": 0.016, "LDA": 0.016, "HSE06": 0.017}, "clean_wall's_barrier_eV": {"r²SCAN+rVV10": 0.212, "r²SCAN": 0.214, "PBEsol": 0.172}, "barrier_of_the_step_through_the_defect_upwards_and_downwards_eV": {"r²SCAN+rVV10": [0.236, 0.099], "r²SCAN": [0.219, 0.086], "PBEsol": [0.198, 0.08], "HSE06": [0.194, 0.07]}, "highest_climb_to_pass_the_defect_upwards_and_downwards_eV": {"r²SCAN+rVV10": [0.286, 0.267], "r²SCAN": [0.286, 0.268], "PBEsol": [0.233, 0.217], "HSE06": [0.283, 0.266]}, "as_the_wall_passes": {"states": ["defect deep in A", "wall 4.8 Å below the defect", "top of band 1", "wall 2.3 Å below the defect", "top of band 2", "wall 0.3 Å above the defect", "top of band 3", "wall 2.9 Å above the defect", "defect deep in B"], "energies_eV": {"r²SCAN+rVV10": [0.0, 0.053, 0.225, 0.024, 0.26, 0.161, 0.286, 0.069, 0.019], "r²SCAN": [0.0, 0.053, 0.228, 0.023, 0.243, 0.156, 0.286, 0.069, 0.018], "PBEsol": [0.0, 0.044, 0.183, 0.021, 0.219, 0.139, 0.233, 0.061, 0.016], "LDA": [0.0, 0.041, 0.148, 0.018, 0.236, 0.144, 0.204, 0.061, 0.016], "HSE06": [0.0, 0.051, 0.232, 0.02, 0.214, 0.145, 0.283, 0.067, 0.017]}}, "in_r²SCAN+rVV10": {"clean_wall_energy_mJ_per_m2": 174, "single_domain": {"lattice_Å": {"a": 5.117, "c": 13.838}, "change_of_polarisation_as_the_wall_passes_by_Berry_phases_µC_per_cm2": 165.4}, "deep_in_A": {"F in place of O": {"distances_to_the_nearest_counter_ions_Å": [2.02, 2.15, 2.26, 2.31, 3.35, 3.45], "Bader_charge": -0.82}, "furthest_move_of_a_host_atom": "Nb, by 0.28 Å"}, "deep_in_B": {"F in place of O": {"distances_to_the_nearest_counter_ions_Å": [2.02, 2.15, 2.27, 2.27, 3.33, 3.45], "Bader_charge": -0.82}, "furthest_move_of_a_host_atom": "Nb, by 0.30 Å"}, "at_the_lowest_of_the_wall's_places": {"F in place of O": {"distances_to_the_nearest_counter_ions_Å": [1.95, 2.14, 2.29, 2.3, 3.26, 3.35], "Bader_charge": -0.82}, "furthest_move_of_a_host_atom": "Nb, by 0.28 Å"}}, "from_the_last_filled_level_to_the_first_empty_one_on_the_k-mesh_deep_in_A_deep_in_B_and_at_the_lowest_place_eV": {"r²SCAN+rVV10": [3.59, 3.61, 3.63], "HSE06": [4.58, 4.6, 4.61], "with_the_walls_and_no_defect": {"r²SCAN+rVV10": 3.61, "HSE06": 4.6}}, "structure_in_r²SCAN+rVV10": {"about": "The atoms within 3.9 Å of the defect at the lowest of the wall's places, in Å from it.", "atoms": ["F 0.000 0.000 0.000", "Li 0.696 1.593 -0.888", "Nb -1.082 0.203 1.839", "Li -1.572 -1.376 -0.928", "Nb 1.452 -1.444 -1.037", "O 0.097 -1.164 -2.463", "O 0.006 -2.736 -0.261", "O -2.282 -1.287 0.940", "O 2.311 0.150 -1.569", "O -2.322 1.403 0.719", "O -0.035 1.678 2.276", "O 2.271 -1.533 0.707", "O -0.037 -1.166 2.597", "O -2.168 0.269 -1.867", "O 2.277 1.768 0.604", "O -0.015 3.242 0.047", "O 0.207 1.576 -2.830", "Li 0.700 -2.738 1.619", "Li 2.946 0.133 1.600", "Nb -1.130 0.092 -3.524", "Nb -3.223 1.613 -0.982", "Nb 1.390 3.136 1.597", "Li -1.633 3.112 1.586"]}, "run_times": ["r²SCAN+rVV10 relaxation of the unit cell in our DFT code, with starts or steps proposed by the learned potential PET-MAD, and its Berry phases (10 atoms): 77 s on 8 vCPUs (AMD EPYC).", "r²SCAN+rVV10 relaxations and elastic bands of a clean wall in our DFT code, with starts or steps proposed by the learned potential PET-MAD (110 atoms): 1,343 s on 8 vCPUs (AMD EPYC).", "r²SCAN+rVV10 single points in our DFT code, with a search for lower electronic states, 3 runs (110 to 220 atoms): 279 to 2,659 s each on 16 vCPUs (AMD EPYC, Intel Xeon).", "r²SCAN+rVV10 relaxations and elastic bands of the clean wall in the defect's cell, in our DFT code, with starts or steps proposed by the learned potential PET-MAD (220 atoms): 1,283 s on 32 vCPUs (AMD EPYC).", "r²SCAN+rVV10 relaxations of the defect with the wall at one place, in our DFT code, with starts or steps proposed by the learned potential PET-MAD, 6 runs (220 atoms): 227 to 583 s each on 16 vCPUs (AMD EPYC, Intel Xeon).", "r²SCAN+rVV10 relaxations in our DFT code, where the defect's forms at the wall's places differed, from each other's: 8 s on 16 vCPUs (AMD EPYC).", "r²SCAN+rVV10 elastic bands of one step of the wall, in our DFT code, with starts or steps proposed by the learned potential PET-MAD, 3 runs (220 atoms): 2,378 to 3,474 s each on 16 vCPUs (AMD EPYC, Intel Xeon).", "r²SCAN relaxation of the unit cell in our DFT code, with starts or steps proposed by the learned potential PET-MAD, and its Berry phases (10 atoms): 94 s on 8 vCPUs (AMD EPYC).", "r²SCAN single points in our DFT code, with a search for lower electronic states, 2 runs (220 atoms): 487 to 1,672 s each on 16 vCPUs (AMD EPYC).", "PBEsol relaxation of the unit cell in our DFT code, with starts or steps proposed by the learned potential PET-MAD, and its Berry phases (10 atoms): 50 s on 8 vCPUs (AMD EPYC).", "PBEsol single points in our DFT code, with a search for lower electronic states, 2 runs (220 atoms): 149 to 319 s each on 16 vCPUs (AMD EPYC, Intel Xeon).", "LDA relaxation of the unit cell in our DFT code, with starts or steps proposed by the learned potential PET-MAD, and its Berry phases (10 atoms): 43 s on 8 vCPUs (AMD EPYC).", "LDA single points in our DFT code, with a search for lower electronic states, 2 runs (220 atoms): 140 to 257 s each on 16 vCPUs (AMD EPYC).", "HSE06 relaxation of the unit cell in our DFT code, with starts or steps proposed by the learned potential PET-MAD (10 atoms): 138 s on 8 vCPUs (AMD EPYC).", "HSE06 single points in our DFT code, with a search for lower electronic states (220 atoms): 99 s on one H200.", "HSE06 single points in our DFT code, with a search for lower electronic states (220 atoms): 159 s on one H100."]}